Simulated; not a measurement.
{"formula": "Ni2Au2In", "space_group": "P4/mbm", "property": "relaxed structure and formation energy", "method": {"name": "r²SCAN", "program": "dft", "known_error": "On alloys and other crystals with few anions or none in our tests, it missed measured formation enthalpies by 0.05 eV per atom and volumes by 1.5% on average. Its competing phases and elements may have used any of our builds. Put on one zero, their energies agreed within 0.13 meV per atom in nine of ten, but about one magnetic run in fifty ended in another state."}, "notes": ["A learned potential took the relaxation's first steps, and DFT finished it. No distortion of lower symmetry was looked for, except any that an order of spins or orbitals brings, so the crystal may be unstable against one.", "The values with spin–orbit coupling rest on a further run, with no atom moved. All the others leave it out.", "The hull is built from a list of measured and predicted phases of these elements, in the same method. Most of those were relaxed by a learned potential and then loosely by DFT, which in a few left the potential's cell as it was.", "In our tests the cohesive energies of 22 transition metals missed by 0.4 eV per atom on average, and a compound carries its elements' errors in proportion.", "The states at the Fermi level are averaged over about 0.1 eV.", "The formation energy is relative to ferromagnetic fcc Ni, fcc Au and tetragonal In.", "Our list of phases has no other structure of this formula, so none was compared."], "values": {"formation_energy_eV_per_atom": 0.0, "energy_above_hull_meV_per_atom": 113, "cohesive_energy_eV_per_atom": 3.71, "band_gap_eV": 0.0, "states_at_fermi_level_per_eV_per_atom": 0.46, "unenhanced_sommerfeld_coefficient_mJ_per_K2_per_mol_of_atoms": 1.08, "density_g_per_cm3": 13.27, "volume_Å3_per_atom": 15.67, "magnetic_order": "none", "formation_energy_with_spin_orbit_eV_per_atom": -0.007, "band_gap_with_spin_orbit_eV": 0.0, "states_at_fermi_level_with_spin_orbit_per_eV_per_atom": 0.46, "dimensions_of_bonding": 3, "is_polar": false, "nearest_neighbours_Å": {"Ni–Ni": 2.37, "Ni–In": 2.56, "Ni–Au": 2.65}, "neighbours": {"Ni": "1 Ni at 2.37 Å, 2 In at 2.56 Å and 6 Au (2 at 2.65 and 4 at 2.66 Å)", "Au": "6 Ni (2 at 2.65 and 4 at 2.66 Å), 1 Au at 3.04 Å and 4 In at 3.05 Å", "In": "4 Ni at 2.56 Å and 8 Au at 3.05 Å [distorted cuboctahedron]"}, "shortest_distances_of_other_pairs_Å": {"In–In": 3.69}, "lowest_mixture_of_other_formulas": [{"formula": "Ni", "share_of_atoms": 0.4}, {"formula": "Au10In3", "space_group": "P6_3/m", "share_of_atoms": 0.371, "formation_energy_eV_per_atom": -0.131, "structure_is_from": "the Materials Project"}, {"formula": "AuIn", "space_group": "Cmcm", "share_of_atoms": 0.229, "formation_energy_eV_per_atom": -0.28, "structure_is_from": "our own calculations"}], "energy_above_that_mixture_meV_per_atom": 113}, "structure": {"cell": {"a": 6.521, "c": 3.686}, "sites": [["Ni", "4g", 0.1282, 0.6282, 0], ["Au", "4h", 0.3353, 0.8353, 0.5], ["In", "2a", 0, 0, 0]], "relaxed_in": "r²SCAN", "before_relaxation": {"source": "a calculated one from the Alexandria database", "space_group": "P4/mbm", "cell": {"a": 6.608, "c": 3.728}, "sites": [["Ni", "4g", 0.1281, 0.6281, 0], ["Au", "4h", 0.3355, 0.8355, 0.5], ["In", "2a", 0, 0, 0]]}}, "notes_on_the_results": {"notes": ["No lower state came from starting with parallel or opposed spins. The first, coarse run had moments, which died in the relaxation."]}, "run_times": {"relaxation_and_ground_state": ["The learned potential PET-OMat, first guess at the structure, which DFT may not use (10 atoms): 10 s on 4 vCPUs (AMD EPYC).", "r²SCAN single point, 10 runs: from 12 s (10 atoms, 54 k-points, spin-polarised) to 59 s (20 atoms, 96 k-points, spin-polarised, light settings) on 4 vCPUs (Intel Xeon), summing to 5.3 min.", "r²SCAN single point (20 atoms, 96 k-points, spin-polarised, light settings): 21 s on 16 vCPUs (Intel Xeon).", "r²SCAN relaxation, 2 runs (10 atoms, 224 k-points, spin-polarised, 6 steps): 15 to 24 s each on 16 vCPUs (Intel Xeon).", "r²SCAN single point with band energies (10 atoms, 300 k-points, bands at 158 k-points): 18 s on 16 vCPUs (Intel Xeon).", "r²SCAN single point with density of states (10 atoms, 128 k-points, 1,024-point k-mesh for the density of states): 27 s on 4 vCPUs (Intel Xeon).", "r²SCAN+SOC single point with density of states (10 atoms, 128 k-points, 1,024-point k-mesh for the density of states): 38 s on 16 vCPUs (Intel Xeon).", "Together these used 55 vCPU-minutes."]}}